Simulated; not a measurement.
{"formula": "CsTl2Bi", "space_group": "Pmmn", "property": "electric field gradients and quadrupole couplings", "method": {"name": "r²SCAN+rVV10", "program": "dft", "known_error": "In our tests on 74 crystals, 83 quadrupole couplings of various elements lay typically 10% from the measured ones, and within 25% four times in five, though small ones can be far off."}, "notes": ["The gradients are for atoms at rest. Vzz is the tensor's principal value of largest size. A coupling is the size of eQVzz/h, for the isotope's tabulated quadrupole moment Q (Stone, IAEA, INDC(NDS)-0833, 2021, and for Bi arXiv:2503.19488). The gradients are calculated with harder PAW data than usual, which can change the gradients at elements other than Bi by about a tenth.", "Spin–orbit coupling is left out, which can move the gradients at and beside Tl and Bi. In our tests it moved some heavy elements' by next to nothing, and Bi's in Bi₂Se₃ by over half."], "caution": "Some of these results are doubtful; see the notes after them.", "structure": {"origin_choice": 2, "cell": {"a": 5.384, "b": 7.247, "c": 8.015}, "sites": [["Cs", "2a", 0.25, 0.25, 0.0743], ["Tl", "4e", 0.25, 0.5163, 0.6564], ["Bi", "2b", 0.25, 0.75, 0.3173]], "relaxed_in": "r²SCAN+rVV10", "starting_structure": "a calculated one from the Alexandria database"}, "values": {"sites": {"Cs": {"Vzz_1e21_V_per_m2": 2.33, "asymmetry": 0.42, "isotope": "133Cs", "quadrupole_coupling_size_MHz": 0.193, "highest_NQR_line_MHz": 0.041}, "Tl": {"Vzz_1e21_V_per_m2": -11.2, "asymmetry": 0.42}, "Bi": {"Vzz_1e21_V_per_m2": -19.6, "asymmetry": 0.47, "Vzz_axis": "along c", "isotope": "209Bi", "quadrupole_coupling_size_MHz": 200, "highest_NQR_line_MHz": 32.7}}}, "ground_state": {"method": "r²SCAN+rVV10", "program": "dft", "energy_above_hull_meV_per_atom": 34, "magnetic_order": "none"}, "notes_on_the_results": {"notes": ["By Löwdin's projections, Bi's p orbital along the axis of Vzz holds 1.17 electrons, and the two across it 1.07 each on average. These counts move charge from anions to cations, so they compare only between sites with like neighbours, and to about 0.03 electron. In our tests an imbalance of under 0.2 electron followed the gradient poorly.", "At Cs and Tl, a coarser mesh of k-points may change the gradient by up to a quarter, or by 0.04 × 10²¹ V/m² where it is small.", "The remaining notes are on the crystal's structure and ground state.", "The crystal lies 34 meV per atom above another structure of this formula, one built by analogy with a form of CsTl₂In, in space group P2_1/m."]}, "run_times": {"this_property": ["r²SCAN+rVV10 single point with electric field gradients, 2 runs (8 atoms, 800 eV cutoff): 54 s (630 k-points) and 58 s (1,232 k-points) on 16 vCPUs.", "r²SCAN+rVV10 single point (8 atoms, 280 k-points): 29 s on 16 vCPUs (Intel Xeon).", "Together these used 38 vCPU-minutes."]}}